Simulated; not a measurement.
{"material": "amorphous Si₀.₇Ti₀.₃O₂ on SiGe₃", "family": "amorphous insulators on silicon, germanium and other cubic channels", "design": {"channel": "SiGe3", "host": "Si", "guest": "Ti", "share": 0.3, "nitrogen": 0}, "what": "one periodic stack of amorphous Si₀.₇Ti₀.₃O₂ and SiGe₃(001), with two interfaces", "formula": "Ti13Ge64O104Si55", "method": "A stack is periodic, with two abrupt interfaces on SiGe₃(001), and has no native oxide, interlayer, hydrogen or fixed charge. The insulator has just enough extra anions to take the electrons of the faces' cut bonds. The channel is an unstrained, ordered cell of eight atoms, and not a random alloy. The insulator was melted and quenched between the faces by the learned potential PET-MAD, with every mass set to 25 u, under restraints that keep the channel whole, its back bonds free of anions, the anions apart and the film unpolarised. Then r²SCAN relaxed it for up to about eight steps at one k-point, with the channel's inner planes held, and lined up the two sides by the potentials at their atoms. The insulator's edges are medians over 6 cells of the glass alone, which PET-MAD quenched and r²SCAN relaxed. They are from PBE0 with 1/ε∞ of exact exchange, in one snapshot of PET-MAD's zero-point and 300 K vibrations. The channel's edges are HSE06's at r²SCAN's lattice, with the valence edge raised as spin–orbit coupling raises r²SCAN's. The code is our DFT code, but for the channel's lattice and spin–orbit shift and the glass's ε∞, which are VASP's.", "check_against_measurements": {"summary": "This method failed its check, against internal photoemission from one group on 12 channels and photoemission from seven groups on silicon. Between channels, a change in the insulator's conduction edge over the channel's valence edge was 0.68 eV off (root mean square), where 0.5 was allowed and predicting no change gives 0.70. A change of insulator was 0.69 eV off for electrons, against 0.64, and 0.87 for holes, against 0.92. Without silica, both were about twice as far off as predicting no change. Against internal photoemission, the conduction edges of insulators other than silica lay 0.5 eV too low on silicon, on average, and 0.5 eV too high on germanium. Barriers for holes were 0.7 eV too high on average, and Al₂O₃'s and HfO₂'s on silicon 0.9 to 2.3 eV too high. Nine of the alloy channels weren't compared, SiGe among them. The channel's gap, which the barrier for electrons subtracts, is unchecked, as are the density, the permittivity and the bonds.", "properties": {}}, "caveats": ["The potential feels no long-range field, and it sets where the ions near the interface end up, and so the interface's dipole. Melting eight pairs again in r²SCAN moved their mean barriers by up to 0.7 eV, and the standard errors leave that out.", "A stack has a gap if r²SCAN gives it over 0.3 eV at its one k-point. The others are averaged in, and the mean is unsound if they are the majority.", "By our own rule, a cell is partly crystallised if its cations' strongest Bragg peak is over half a perfect crystal's. Glassy ones have 0.15 to 0.4 of it, and some lie between.", "The hybrid's gaps of these glasses can miss those of real films by about 2 eV either way. Silica's is 9.9 eV against a measured 8.9 (Afanas'ev and Stesmans, 2000)."], "this_stack": {"electron_barrier_ev": 1.175, "hole_barrier_ev": 5.219, "r2scan_gap_at_one_k_point_ev": 0.469}, "mean_of_all_stacks": {"electron_barrier_ev": 1.945, "hole_barrier_ev": 4.45, "percent_with_a_gap": 100.0}, "partly_crystallised": false, "strongest_bragg_peak_of_the_cations": 0.191, "mean_atom_of_the_channel_faces": {"bonds_to_insulator_anions": 2.062, "bonds_to_insulator_cations": 0.0, "bonds_along_the_face": 0.0, "share_with_under_four_bonds": 0.062}, "largest_force_left_ev_angstrom": 0.066, "quench_ps": 13.8, "structure_from_learned_potential": {"lattice_angstrom": [[11.229, 0.0, 0.0], [0.0, 11.229, 0.0], [0.0, 0.0, 33.234]], "sites_fractional": [["Ge", 0.9808, 0.9814, 0.4117], ["Ge", 0.2903, 0.2662, 0.437], ["Ge", 0.0057, 0.4696, 0.424], ["Ge", 0.2687, 0.7637, 0.4151], ["Ge", 0.4863, 0.9687, 0.4175], ["Ge", 0.7617, 0.2939, 0.4261], ["Ge", 0.4833, 0.4822, 0.4191], ["Ge", 0.7835, 0.766, 0.4256], ["Ge", 0.3719, 0.1252, 0.382], ["Ge", 0.3792, 0.623, 0.3759], ["Ge", 0.8601, 0.1342, 0.3813], ["Ge", 0.8843, 0.6159, 0.3831], ["Si", 0.1437, 0.3605, 0.3822], ["Si", 0.1249, 0.8713, 0.3746], ["Si", 0.6251, 0.3788, 0.3773], ["Si", 0.6366, 0.8667, 0.3804], ["Si", 0.2496, 0.0021, 0.3381], ["Si", 0.2466, 0.4955, 0.3388], ["Si", 0.7466, 0.0007, 0.339], ["Si", 0.7512, 0.5032, 0.3389], ["Ge", 0.0026, 0.2528, 0.3401], ["Ge", 0.9983, 0.7441, 0.3373], ["Ge", 0.5004, 0.2479, 0.3386], ["Ge", 0.5074, 0.7515, 0.3375], ["Ge", 0.1264, 0.1236, 0.2956], ["Ge", 0.3736, 0.3764, 0.2956], ["Ge", 0.1264, 0.6236, 0.2956], ["Ge", 0.3736, 0.8764, 0.2956], ["Ge", 0.6264, 0.1236, 0.2956], ["Ge", 0.8736, 0.3764, 0.2956], ["Ge", 0.6264, 0.6236, 0.2956], ["Ge", 0.8736, 0.8764, 0.2956], ["Ge", 0.0014, 0.9986, 0.2525], ["Ge", 0.2486, 0.2514, 0.2525], ["Ge", 0.0014, 0.4986, 0.2525], ["Ge", 0.2486, 0.7514, 0.2525], ["Ge", 0.5014, 0.9986, 0.2525], ["Ge", 0.7486, 0.2514, 0.2525], ["Ge", 0.5014, 0.4986, 0.2525], ["Ge", 0.7486, 0.7514, 0.2525], ["Ge", 0.3736, 0.1236, 0.2102], ["Ge", 0.3736, 0.6236, 0.2102], ["Ge", 0.8736, 0.1236, 0.2102], ["Ge", 0.8736, 0.6236, 0.2102], ["Si", 0.1264, 0.3764, 0.2102], ["Si", 0.1264, 0.8764, 0.2102], ["Si", 0.6264, 0.3764, 0.2102], ["Si", 0.6264, 0.8764, 0.2102], ["Si", 0.2486, 0.9986, 0.1689], ["Si", 0.2486, 0.4986, 0.1689], ["Si", 0.7486, 0.9986, 0.1689], ["Si", 0.7486, 0.4986, 0.1689], ["Ge", 0.0014, 0.2514, 0.1689], ["Ge", 0.0014, 0.7514, 0.1689], ["Ge", 0.5014, 0.2514, 0.1689], ["Ge", 0.5014, 0.7514, 0.1689], ["Ge", 0.1264, 0.1236, 0.1267], ["Ge", 0.3736, 0.3764, 0.1267], ["Ge", 0.1264, 0.6236, 0.1267], ["Ge", 0.3736, 0.8764, 0.1267], ["Ge", 0.6264, 0.1236, 0.1267], ["Ge", 0.8736, 0.3764, 0.1267], ["Ge", 0.6264, 0.6236, 0.1267], ["Ge", 0.8736, 0.8764, 0.1267], ["Ge", 0.9957, 0.0035, 0.0835], ["Ge", 0.2502, 0.2495, 0.0837], ["Ge", 0.0015, 0.5027, 0.0826], ["Ge", 0.2432, 0.7552, 0.0824], ["Ge", 0.4985, 0.0004, 0.0839], ["Ge", 0.7446, 0.2568, 0.0824], ["Ge", 0.4985, 0.5024, 0.0843], ["Ge", 0.7569, 0.743, 0.086], ["Ge", 0.3691, 0.1185, 0.0396], ["Ge", 0.3645, 0.6176, 0.042], ["Ge", 0.86, 0.1225, 0.0408], ["Ge", 0.8711, 0.6203, 0.0377], ["Si", 0.1312, 0.3822, 0.0432], ["Si", 0.1382, 0.9022, 0.0416], ["Si", 0.6302, 0.3937, 0.041], ["Si", 0.6325, 0.8703, 0.05], ["Si", 0.2251, 0.0682, 0.985], ["Si", 0.274, 0.4689, 0.9987], ["Si", 0.7515, 0.9698, 0.0041], ["Si", 0.7199, 0.5324, 0.9929], ["Ge", 0.0012, 0.253, 0.0063], ["Ge", 0.9775, 0.7931, 0.011], ["Ge", 0.4916, 0.2725, 0.0046], ["Ge", 0.5191, 0.7352, 0.0109], ["O", 0.0538, 0.957, 0.7389], ["Ti", 0.8835, 0.3937, 0.9203], ["O", 0.6771, 0.2966, 0.4721], ["Ti", 0.2443, 0.5653, 0.7306], ["O", 0.6996, 0.0717, 0.6321], ["O", 0.4601, 0.0588, 0.6283], ["O", 0.121, 0.1627, 0.9909], ["O", 0.5904, 0.0736, 0.7103], ["O", 0.9989, 0.6462, 0.6416], ["O", 0.0723, 0.9736, 0.5813], ["O", 0.5396, 0.8121, 0.9005], ["Si", 0.2278, 0.624, 0.9249], ["Ti", 0.4049, 0.064, 0.4969], ["O", 0.5546, 0.6024, 0.7851], ["O", 0.551, 0.666, 0.6329], ["O", 0.9948, 0.1894, 0.7212], ["O", 0.3684, 0.3086, 0.8915], ["O", 0.8719, 0.0864, 0.5795], ["O", 0.9105, 0.4005, 0.6862], ["O", 0.2453, 0.6829, 0.4598], ["Si", 0.4317, 0.9619, 0.5893], ["Si", 0.3421, 0.3039, 0.7062], ["Ti", 0.004, 0.9186, 0.6885], ["Si", 0.1014, 0.4932, 0.8582], ["O", 0.6222, 0.6362, 0.985], ["O", 0.6312, 0.6691, 0.5597], ["O", 0.9076, 0.8019, 0.7069], ["O", 0.9224, 0.8633, 0.8072], ["Ti", 0.5942, 0.0017, 0.6629], ["Si", 0.8416, 0.1498, 0.8824], ["O", 0.7432, 0.231, 0.7368], ["O", 0.1686, 0.2456, 0.4718], ["Si", 0.1379, 0.6373, 0.4876], ["O", 0.4321, 0.2648, 0.5863], ["O", 0.3998, 0.6891, 0.5689], ["O", 0.354, 0.4109, 0.4386], ["Ti", 0.3692, 0.9149, 0.7905], ["Ti", 0.3659, 0.1493, 0.903], ["Ti", 0.8965, 0.7597, 0.5111], ["O", 0.2181, 0.8583, 0.7958], ["O", 0.1073, 0.5065, 0.7485], ["O", 0.0716, 0.5201, 0.4698], ["O", 0.8263, 0.2946, 0.8812], ["O", 0.9041, 0.0056, 0.6566], ["O", 0.7571, 0.1161, 0.9202], ["O", 0.307, 0.903, 0.6022], ["O", 0.0277, 0.5488, 0.8205], ["Ti", 0.8848, 0.3043, 0.7298], ["Ti", 0.1777, 0.9879, 0.6201], ["Si", 0.6158, 0.4108, 0.4943], ["O", 0.9831, 0.1251, 0.8908], ["O", 0.7122, 0.7522, 0.7534], ["Si", 0.4323, 0.1863, 0.7794], ["O", 0.777, 0.4871, 0.9509], ["O", 0.6591, 0.8404, 0.8338], ["O", 0.2447, 0.0319, 0.498], ["O", 0.443, 0.0404, 0.5503], ["Si", 0.5274, 0.7209, 0.5883], ["O", 0.6297, 0.8495, 0.6725], ["O", 0.206, 0.523, 0.9592], ["Si", 0.4293, 0.5968, 0.81], ["Si", 0.9676, 0.0207, 0.5511], ["O", 0.4975, 0.3733, 0.5201], ["O", 0.4844, 0.8265, 0.7647], ["O", 0.398, 0.2031, 0.4731], ["O", 0.8617, 0.8848, 0.9885], ["O", 0.2254, 0.1094, 0.8788], ["O", 0.3177, 0.4447, 0.7051], ["O", 0.3707, 0.8698, 0.4331], ["O", 0.1971, 0.6648, 0.6904], ["O", 0.5837, 0.233, 0.9625], ["O", 0.7474, 0.6479, 0.6855], ["Si", 0.0939, 0.0592, 0.8688], ["O", 0.115, 0.8412, 0.6509], ["Si", 0.2819, 0.6049, 0.5702], ["O", 0.211, 0.6439, 0.6107], ["O", 0.4436, 0.9381, 0.8382], ["O", 0.3677, 0.6596, 0.9267], ["O", 0.537, 0.8652, 0.5932], ["O", 0.3194, 0.8808, 0.9104], ["Si", 0.8399, 0.0986, 0.6262], ["O", 0.7081, 0.4686, 0.5272], ["O", 0.9465, 0.3112, 0.9602], ["O", 0.075, 0.0593, 0.8206], ["Si", 0.9609, 0.3379, 0.6448], ["O", 0.1285, 0.0517, 0.6727], ["O", 0.9203, 0.6544, 0.553], ["O", 0.5586, 0.4615, 0.5887], ["O", 0.1465, 0.7411, 0.9362], ["O", 0.3605, 0.0637, 0.7701], ["O", 0.5748, 0.5127, 0.462], ["O", 0.2523, 0.1335, 0.6119], ["O", 0.6474, 0.0087, 0.973], ["Si", 0.6643, 0.1182, 0.7504], ["O", 0.5205, 0.0863, 0.9061], ["O", 0.5716, 0.1525, 0.786], ["O", 0.3722, 0.2506, 0.8175], ["Si", 0.6174, 0.704, 0.6736], ["Ti", 0.0683, 0.9241, 0.791], ["Si", 0.1292, 0.1115, 0.4854], ["Si", 0.1785, 0.8758, 0.9213], ["O", 0.3237, 0.61, 0.7766], ["O", 0.1916, 0.5874, 0.8798], ["O", 0.5274, 0.9991, 0.4677], ["O", 0.8995, 0.9107, 0.5306], ["O", 0.1929, 0.6176, 0.5325], ["O", 0.2246, 0.2271, 0.7167], ["O", 0.0296, 0.1144, 0.5209], ["O", 0.3295, 0.4683, 0.5709], ["Ti", 0.9257, 0.5715, 0.5995], ["Si", 0.8204, 0.7008, 0.7248], ["O", 0.4526, 0.8278, 0.9739], ["O", 0.8855, 0.3804, 0.442], ["O", 0.3802, 0.3783, 0.9865], ["O", 0.919, 0.3902, 0.7742], ["O", 0.0712, 0.0483, 0.4472], ["Ti", 0.7791, 0.9355, 0.8132], ["Si", 0.4518, 0.3929, 0.5657], ["O", 0.0056, 0.4617, 0.8931], ["O", 0.0398, 0.7436, 0.4882], ["O", 0.1615, 0.9618, 0.9595], ["O", 0.4109, 0.4765, 0.8357], ["O", 0.3956, 0.2588, 0.6637], ["O", 0.4348, 0.2771, 0.7417], ["Si", 0.38, 0.1884, 0.6224], ["Si", 0.4235, 0.7939, 0.928], ["Si", 0.5712, 0.7147, 0.7548], ["O", 0.8619, 0.2351, 0.638], ["O", 0.3233, 0.1285, 0.9544], ["Si", 0.3338, 0.3591, 0.847], ["O", 0.8975, 0.6126, 0.7532], ["Si", 0.6241, 0.1121, 0.9388], ["O", 0.1909, 0.3864, 0.8438], ["Si", 0.1334, 0.6947, 0.6479], ["Si", 0.11, 0.1843, 0.6918], ["O", 0.4424, 0.7113, 0.8396], ["O", 0.8827, 0.8855, 0.4382], ["Si", 0.9862, 0.5179, 0.7747], ["O", 0.0885, 0.277, 0.6551], ["Si", 0.5269, 0.8255, 0.8521], ["O", 0.5298, 0.6689, 0.7104], ["O", 0.7706, 0.536, 0.6041], ["O", 0.8009, 0.0667, 0.845], ["Si", 0.6713, 0.5317, 0.5692], ["O", 0.7736, 0.7194, 0.4767], ["O", 0.7444, 0.0081, 0.7659], ["O", 0.9833, 0.4208, 0.6061], ["O", 0.0961, 0.9193, 0.8845]]}, "structure_after_r2scan": {"lattice_angstrom": [[11.229, 0.0, 0.0], [0.0, 11.229, 0.0], [0.0, 0.0, 33.234]], "sites_fractional": [["Ge", 0.9851, 0.9779, 0.4143], ["Ge", 0.279, 0.27, 0.4285], ["Ge", 0.0029, 0.4719, 0.4225], ["Ge", 0.27, 0.7637, 0.413], ["Ge", 0.4813, 0.9704, 0.4172], ["Ge", 0.7614, 0.2949, 0.4242], ["Ge", 0.4824, 0.4837, 0.416], ["Ge", 0.7787, 0.7654, 0.4225], ["Ge", 0.3703, 0.1234, 0.3811], ["Ge", 0.3808, 0.6262, 0.3739], ["Ge", 0.8653, 0.1323, 0.3837], ["Ge", 0.8826, 0.6167, 0.3822], ["Si", 0.139, 0.3671, 0.3799], ["Si", 0.1233, 0.871, 0.3747], ["Si", 0.6249, 0.3782, 0.376], ["Si", 0.6332, 0.8711, 0.3806], ["Si", 0.2487, 0.0005, 0.3374], ["Si", 0.2478, 0.498, 0.3372], ["Si", 0.7492, 0.0022, 0.3394], ["Si", 0.7509, 0.5027, 0.3378], ["Ge", 0.0012, 0.2524, 0.3395], ["Ge", 0.9982, 0.7446, 0.3365], ["Ge", 0.4998, 0.2462, 0.3377], ["Ge", 0.509, 0.7547, 0.3362], ["Ge", 0.1264, 0.1236, 0.2956], ["Ge", 0.3736, 0.3764, 0.2956], ["Ge", 0.1264, 0.6236, 0.2956], ["Ge", 0.3736, 0.8764, 0.2956], ["Ge", 0.6264, 0.1236, 0.2956], ["Ge", 0.8736, 0.3764, 0.2956], ["Ge", 0.6264, 0.6236, 0.2956], ["Ge", 0.8736, 0.8764, 0.2956], ["Ge", 0.0014, 0.9986, 0.2525], ["Ge", 0.2486, 0.2514, 0.2525], ["Ge", 0.0014, 0.4986, 0.2525], ["Ge", 0.2486, 0.7514, 0.2525], ["Ge", 0.5014, 0.9986, 0.2525], ["Ge", 0.7486, 0.2514, 0.2525], ["Ge", 0.5014, 0.4986, 0.2525], ["Ge", 0.7486, 0.7514, 0.2525], ["Ge", 0.3736, 0.1236, 0.2102], ["Ge", 0.3736, 0.6236, 0.2102], ["Ge", 0.8736, 0.1236, 0.2102], ["Ge", 0.8736, 0.6236, 0.2102], ["Si", 0.1264, 0.3764, 0.2102], ["Si", 0.1264, 0.8764, 0.2102], ["Si", 0.6264, 0.3764, 0.2102], ["Si", 0.6264, 0.8764, 0.2102], ["Si", 0.2486, 0.9986, 0.1689], ["Si", 0.2486, 0.4986, 0.1689], ["Si", 0.7486, 0.9986, 0.1689], ["Si", 0.7486, 0.4986, 0.1689], ["Ge", 0.0014, 0.2514, 0.1689], ["Ge", 0.0014, 0.7514, 0.1689], ["Ge", 0.5014, 0.2514, 0.1689], ["Ge", 0.5014, 0.7514, 0.1689], ["Ge", 0.1264, 0.1236, 0.1267], ["Ge", 0.3736, 0.3764, 0.1267], ["Ge", 0.1264, 0.6236, 0.1267], ["Ge", 0.3736, 0.8764, 0.1267], ["Ge", 0.6264, 0.1236, 0.1267], ["Ge", 0.8736, 0.3764, 0.1267], ["Ge", 0.6264, 0.6236, 0.1267], ["Ge", 0.8736, 0.8764, 0.1267], ["Ge", 0.9922, 0.0052, 0.0831], ["Ge", 0.2503, 0.2496, 0.0832], ["Ge", 0.0024, 0.5017, 0.0821], ["Ge", 0.2413, 0.7557, 0.0827], ["Ge", 0.4975, 0.9998, 0.0839], ["Ge", 0.7444, 0.2583, 0.0831], ["Ge", 0.4978, 0.5045, 0.0839], ["Ge", 0.7552, 0.7445, 0.086], ["Ge", 0.3743, 0.1232, 0.0388], ["Ge", 0.3652, 0.6233, 0.0406], ["Ge", 0.8586, 0.1278, 0.0396], ["Ge", 0.8733, 0.6234, 0.0375], ["Si", 0.1337, 0.3817, 0.0412], ["Si", 0.1407, 0.906, 0.0415], ["Si", 0.634, 0.3963, 0.0413], ["Si", 0.6308, 0.8712, 0.0488], ["Si", 0.2364, 0.0801, 0.9851], ["Si", 0.2784, 0.4727, 0.998], ["Si", 0.7502, 0.9738, 0.0041], ["Si", 0.7255, 0.5324, 0.9935], ["Ge", 0.0072, 0.2485, 0.0042], ["Ge", 0.9725, 0.8054, 0.016], ["Ge", 0.4964, 0.2793, 0.005], ["Ge", 0.5235, 0.7347, 0.0083], ["O", 0.065, 0.9846, 0.7366], ["Ti", 0.8902, 0.3962, 0.9195], ["O", 0.6748, 0.2979, 0.4702], ["Ti", 0.2454, 0.574, 0.7251], ["O", 0.7107, 0.1214, 0.6369], ["O", 0.4715, 0.0724, 0.6262], ["O", 0.1051, 0.1359, 0.9873], ["O", 0.5881, 0.0833, 0.7118], ["O", 0.0024, 0.68, 0.6342], ["O", 0.072, 0.9954, 0.5804], ["O", 0.5533, 0.8033, 0.8948], ["Si", 0.2376, 0.6233, 0.9231], ["Ti", 0.4062, 0.0922, 0.4959], ["O", 0.5569, 0.6126, 0.7753], ["O", 0.5654, 0.6938, 0.6255], ["O", 0.9965, 0.2111, 0.717], ["O", 0.3695, 0.3357, 0.8894], ["O", 0.8575, 0.0776, 0.5767], ["O", 0.9049, 0.4109, 0.6793], ["O", 0.252, 0.672, 0.4557], ["Si", 0.4416, 0.9847, 0.5844], ["Si", 0.3495, 0.3125, 0.7071], ["Ti", 0.0145, 0.9411, 0.6865], ["Si", 0.1031, 0.5024, 0.8549], ["O", 0.6258, 0.633, 0.9835], ["O", 0.6397, 0.686, 0.5521], ["O", 0.9229, 0.8209, 0.7055], ["O", 0.9327, 0.8741, 0.8025], ["Ti", 0.605, 0.0317, 0.6617], ["Si", 0.8426, 0.1526, 0.882], ["O", 0.7435, 0.2441, 0.7331], ["O", 0.1537, 0.2364, 0.4618], ["Si", 0.1416, 0.6354, 0.4837], ["O", 0.4473, 0.2904, 0.5909], ["O", 0.4064, 0.7033, 0.5629], ["O", 0.3467, 0.4158, 0.4304], ["Ti", 0.3776, 0.9235, 0.788], ["Ti", 0.3651, 0.178, 0.9047], ["Ti", 0.9037, 0.7713, 0.5022], ["O", 0.2241, 0.8686, 0.7921], ["O", 0.1099, 0.5136, 0.7439], ["O", 0.0733, 0.5162, 0.4687], ["O", 0.8287, 0.2968, 0.8809], ["O", 0.9065, 0.018, 0.6545], ["O", 0.7498, 0.1159, 0.9169], ["O", 0.3152, 0.9272, 0.5968], ["O", 0.0331, 0.5615, 0.8163], ["Ti", 0.8827, 0.3218, 0.7248], ["Ti", 0.1856, 0.0094, 0.6163], ["Si", 0.616, 0.4135, 0.4919], ["O", 0.9829, 0.125, 0.8914], ["O", 0.7199, 0.7677, 0.7483], ["Si", 0.4398, 0.1961, 0.7801], ["O", 0.7855, 0.485, 0.9518], ["O", 0.6697, 0.8448, 0.8282], ["O", 0.2492, 0.0517, 0.5022], ["O", 0.453, 0.0793, 0.5498], ["Si", 0.5356, 0.7401, 0.5801], ["O", 0.6453, 0.8784, 0.6637], ["O", 0.2132, 0.5218, 0.9568], ["Si", 0.4344, 0.6062, 0.8018], ["Si", 0.9654, 0.0307, 0.5483], ["O", 0.5022, 0.3757, 0.5203], ["O", 0.4918, 0.8408, 0.7599], ["O", 0.3884, 0.2227, 0.4687], ["O", 0.8605, 0.8888, 0.9884], ["O", 0.2279, 0.1251, 0.8811], ["O", 0.3251, 0.453, 0.702], ["O", 0.3676, 0.8707, 0.4328], ["O", 0.1964, 0.6741, 0.6854], ["O", 0.5853, 0.2393, 0.9616], ["O", 0.7604, 0.6753, 0.679], ["Si", 0.1001, 0.0649, 0.8714], ["O", 0.1309, 0.8644, 0.6498], ["Si", 0.2878, 0.6204, 0.5662], ["O", 0.2195, 0.6677, 0.6064], ["O", 0.4571, 0.9437, 0.8346], ["O", 0.3801, 0.6498, 0.9221], ["O", 0.5433, 0.8846, 0.5823], ["O", 0.334, 0.8669, 0.9023], ["Si", 0.8498, 0.1138, 0.6233], ["O", 0.7116, 0.4762, 0.5229], ["O", 0.959, 0.3092, 0.9567], ["O", 0.085, 0.0643, 0.8228], ["Si", 0.9796, 0.3598, 0.6402], ["O", 0.1292, 0.078, 0.6682], ["O", 0.9304, 0.6683, 0.5455], ["O", 0.5656, 0.4872, 0.5849], ["O", 0.1644, 0.7434, 0.9362], ["O", 0.3699, 0.0739, 0.7688], ["O", 0.5688, 0.5134, 0.4603], ["O", 0.2625, 0.155, 0.6104], ["O", 0.6474, 0.0133, 0.9721], ["Si", 0.6693, 0.1313, 0.7497], ["O", 0.5101, 0.0948, 0.9074], ["O", 0.5803, 0.166, 0.7864], ["O", 0.3765, 0.2549, 0.8186], ["Si", 0.6314, 0.7325, 0.666], ["Ti", 0.0778, 0.9403, 0.7884], ["Si", 0.128, 0.112, 0.4847], ["Si", 0.2017, 0.8763, 0.9212], ["O", 0.3257, 0.6252, 0.7698], ["O", 0.1935, 0.5929, 0.8779], ["O", 0.518, 0.0111, 0.4671], ["O", 0.9121, 0.9179, 0.5254], ["O", 0.1948, 0.6263, 0.5294], ["O", 0.2304, 0.2379, 0.7176], ["O", 0.0257, 0.1298, 0.5197], ["O", 0.3355, 0.4838, 0.5691], ["Ti", 0.935, 0.5941, 0.5928], ["Si", 0.8305, 0.7197, 0.7201], ["O", 0.465, 0.8217, 0.968], ["O", 0.8839, 0.3818, 0.4406], ["O", 0.3881, 0.3864, 0.9861], ["O", 0.917, 0.4069, 0.7694], ["O", 0.077, 0.0122, 0.4548], ["Ti", 0.7892, 0.9448, 0.81], ["Si", 0.4594, 0.4104, 0.565], ["O", 0.0058, 0.4658, 0.8884], ["O", 0.0456, 0.743, 0.4795], ["O", 0.2175, 0.9585, 0.96], ["O", 0.4141, 0.485, 0.8268], ["O", 0.4075, 0.2578, 0.6667], ["O", 0.4392, 0.2926, 0.7439], ["Si", 0.3912, 0.2031, 0.6227], ["Si", 0.4371, 0.7839, 0.9226], ["Si", 0.5785, 0.731, 0.7479], ["O", 0.9062, 0.2435, 0.6267], ["O", 0.3155, 0.1689, 0.9552], ["Si", 0.3365, 0.3731, 0.8435], ["O", 0.9054, 0.6278, 0.748], ["Si", 0.6205, 0.1166, 0.9384], ["O", 0.1936, 0.3984, 0.8383], ["Si", 0.139, 0.7173, 0.6431], ["Si", 0.117, 0.2078, 0.6899], ["O", 0.4515, 0.7182, 0.8321], ["O", 0.8811, 0.8804, 0.4384], ["Si", 0.99, 0.5313, 0.7707], ["O", 0.1083, 0.3137, 0.6567], ["Si", 0.5381, 0.8281, 0.8472], ["O", 0.5411, 0.6979, 0.702], ["O", 0.7808, 0.5544, 0.5976], ["O", 0.8081, 0.0721, 0.8429], ["Si", 0.6793, 0.5493, 0.5631], ["O", 0.7736, 0.7177, 0.4738], ["O", 0.7547, 0.0233, 0.7635], ["O", 0.0026, 0.4484, 0.6031], ["O", 0.108, 0.9283, 0.8888]]}, "definitions": "The barrier for holes is the channel's valence edge less the insulator's, and that for electrons is the insulator's conduction edge less the channel's. By our own rule, the glass's valence edge passes over one filled level for every 20 anions, which in oxides usually puts it 0.2 to 0.7 eV under the highest, and with nitrogen can put it further. Its conduction edge passes over up to as many empty levels that are spread over fewer than ten atoms.", "run_times": ["r²SCAN and HSE06 on the channel's crystal in our DFT code (8 atoms): 227 s on 16 vCPUs (AMD EPYC).", "melt, quench and vibrations of the glass with PET-MAD, 6 runs (111 atoms): 951 to 2,157 s each on 4 vCPUs (AMD EPYC, Intel Xeon).", "r²SCAN relaxation of the glass in our DFT code, 6 runs (111 atoms): 108 to 285 s each on 16 vCPUs (AMD EPYC).", "levels of the glass in our DFT code, once with HSE06 and twice with dielectric-dependent PBE0, 6 runs (111 atoms): 272 to 908 s each on 16 vCPUs (AMD EPYC, Intel Xeon).", "melt and quench of the insulator on the channel with PET-MAD, 10 runs (236 atoms): 783 to 1,520 s each on 16 vCPUs (AMD EPYC, Intel Xeon).", "r²SCAN relaxation of the stack in our DFT code, 10 runs (236 atoms): 188 to 574 s each on 16 vCPUs (AMD EPYC, Intel Xeon)."]}